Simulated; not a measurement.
{"formula": "Ag2Au2Zn", "space_group": "Cmc2_1", "property": "Bader charges", "method": {"name": "r²SCAN, with Bader's analysis of the density", "program": "our DFT code", "known_error": "In our tests on over 100 crystals, our DFT code's and VASP's mean charges of an element differed by 0.01 e in the median, and by about 0.3 e at most, in perchlorates, where our DFT code's match a calculation with all the electrons."}, "notes": ["Sites are numbered by element in the order of the structure's list, and are given only where an element's atoms differ by 0.05 e or more.", "A Bader charge is not an oxidation state: in a salt it's usually smaller, and in an alloy it also counts how the atoms share the space.", "Our own script averages the atoms' charges, and gives any maximum of the density on a bond between two like atoms of a non-metal or metalloid to those atoms.", "Electrons between the atoms, as in an electride, count as an atom's unless the density has a maximum there.", "The values leave out spin–orbit coupling."], "caution": "The crystal's structure or ground state is in some doubt; see the notes after the results.", "values": {"mean_charges_e": {"Ag": 0.14, "Au": -0.42, "Zn": 0.55}, "charges_of_unlike_sites_e": {"Ag1": 0.1, "Ag2": 0.18}, "mean_basin_volumes_Å3": {"Ag": 16.6, "Au": 20.3, "Zn": 12.3}}, "structure": {"cell": {"a": 4.33, "b": 14.624, "c": 5.44}, "sites": [["Ag", "4a", 0, 0.0246, 0], ["Ag", "4a", 0, 0.2149, 0.0933], ["Au", "4a", 0, 0.164, 0.5922], ["Au", "4a", 0, 0.4039, 0.7927], ["Zn", "4a", 0, 0.3955, 0.305]], "relaxed_in": "r²SCAN", "starting_structure": "a calculated one from the Alexandria database"}, "ground_state": {"method": "r²SCAN", "program": "our DFT code", "energy_above_hull_meV_per_atom": 51, "magnetic_order": "none"}, "notes_on_the_results": {"notes": ["The remaining notes are on the crystal's structure and ground state.", "Another structure of this formula, one from Alexandria in space group C2/c, lies 16 meV per atom below the crystal."]}, "run_times": {"this_property": ["Our DFT code, r²SCAN single point with Bader charges (10 atoms, 576 k-points): 2.0 min on 4 vCPUs (Intel Xeon)."]}}